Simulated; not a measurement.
{"formula": "BiGaCr2S6", "space_group": "P2_1/m", "property": "infrared spectrum", "method": {"name": "r²SCAN, from the harmonic vibrations at Γ and the Born charges, with those charges from Berry phases, and with the electronic permittivity in PBEsol+U (U = 2.8 eV on Cr)", "program": "dft", "known_error": "In our tests of r²SCAN on 200 measured infrared and Raman lines of 41 crystals, half of the frequencies were within 1.6% and nine in ten within 7%, soft ones worst, but no intensity was compared with a measurement; none of those tests was on a magnet."}, "notes": ["By symmetry, the optical modes are 20Ag + 10Bg, seen in Raman spectra alone; and 9Au + 18Bu, seen in infrared spectra alone.", "Only a few kinds of bond are examined in naming a mode's motion, so it may also stretch others.", "The lines are at their harmonic, transverse frequencies. Stability away from Γ wasn't calculated. Intensities are areas, averaged over directions and for a mole of the formula as it's written. A relative one has the largest as 100, and is null where symmetry forbids the line. Brackets give the direction of the field that is absorbed. Only the main shares of the kinetic energy are given.", "The values leave out spin–orbit coupling.", "The remaining notes are on the crystal's structure and ground state.", "With spin–orbit coupling a gap in r²SCAN is usually too narrow, so it needn't be nearer the real one than the gap without.", "r²SCAN can choose the wrong magnetic order, or give one to a crystal that really has none."], "caution": "Some of these results are doubtful; see the notes after them.", "values": {"infrared_active_lines": 27, "strongest_line_cm-1": 306, "its_intensity_km_per_mol": 822, "total_intensity_km_per_mol": 3594, "highest_polar_longitudinal_frequency_cm-1": 420, "lines": [{"frequency_cm-1": 39, "symmetry": "Bg", "relative_intensity": null, "raman_active": true, "kinetic_energy": "Bi 91%"}, {"frequency_cm-1": 46, "symmetry": "Bu (⊥ b)", "relative_intensity": 1, "raman_active": false, "kinetic_energy": "Bi 48%, S 29%"}, {"frequency_cm-1": 51, "symmetry": "Ag", "relative_intensity": null, "raman_active": true, "kinetic_energy": "Bi 86%"}, {"frequency_cm-1": 52, "symmetry": "Au (∥ b)", "relative_intensity": 4, "raman_active": false, "kinetic_energy": "Bi 51%, S 21%, Ga 17%"}, {"frequency_cm-1": 58, "symmetry": "Ag", "relative_intensity": null, "raman_active": true, "kinetic_energy": "Bi 47%, S 24%, Ga 21%"}, {"frequency_cm-1": 77, "symmetry": "Ag", "relative_intensity": null, "raman_active": true, "kinetic_energy": "Ga 38%, S 31%, Bi 28%"}, {"frequency_cm-1": 79, "symmetry": "Bg", "relative_intensity": null, "raman_active": true, "kinetic_energy": "Ga 66%, S 28%"}, {"frequency_cm-1": 82, "symmetry": "Bu (⊥ b)", "relative_intensity": 9, "raman_active": false, "kinetic_energy": "Bi 40%, S 28%, Ga 19%"}, {"frequency_cm-1": 96, "symmetry": "Ag", "relative_intensity": null, "raman_active": true, "kinetic_energy": "Ga 33%, S 32%, Cr 22%"}, {"frequency_cm-1": 103, "symmetry": "Au (∥ b)", "relative_intensity": 14, "raman_active": false, "kinetic_energy": "S 45%, Cr 39%"}, {"frequency_cm-1": 104, "symmetry": "Bu (⊥ b)", "relative_intensity": 5, "raman_active": false, "kinetic_energy": "S 43%, Ga 29%, Cr 25%"}, {"frequency_cm-1": 113, "symmetry": "Au (∥ b)", "relative_intensity": 2, "raman_active": false, "kinetic_energy": "Ga 39%, S 35%, Cr 26%"}, {"frequency_cm-1": 113, "symmetry": "Bg", "relative_intensity": null, "raman_active": true, "kinetic_energy": "Cr 51%, S 45%"}, {"frequency_cm-1": 137, "symmetry": "Bu (⊥ b)", "relative_intensity": 10, "raman_active": false, "kinetic_energy": "S 55%, Cr 25%, Bi 16%"}, {"frequency_cm-1": 143, "symmetry": "Ag", "relative_intensity": null, "raman_active": true, "kinetic_energy": "S 40%, Cr 37%"}, {"frequency_cm-1": 152, "symmetry": "Ag", "relative_intensity": null, "raman_active": true, "kinetic_energy": "S 58%, Cr 31%"}, {"frequency_cm-1": 153, "symmetry": "Bg", "relative_intensity": null, "raman_active": true, "kinetic_energy": "Cr 52%, S 37%"}, {"frequency_cm-1": 159, "symmetry": "Bu (⊥ b)", "relative_intensity": 2, "raman_active": false, "kinetic_energy": "Cr 43%, S 43%"}, {"frequency_cm-1": 162, "symmetry": "Ag", "relative_intensity": null, "raman_active": true, "kinetic_energy": "S 50%, Cr 42%"}, {"frequency_cm-1": 165, "symmetry": "Bu (⊥ b)", "relative_intensity": 5, "raman_active": false, "kinetic_energy": "S 47%, Ga 31%, Cr 22%"}, {"frequency_cm-1": 209, "symmetry": "Ag", "relative_intensity": null, "raman_active": true, "kinetic_energy": "S 67%, Cr 21%"}, {"frequency_cm-1": 219, "symmetry": "Au (∥ b)", "relative_intensity": 35, "raman_active": false, "kinetic_energy": "S 88%", "motion": "stretches Cr–S"}, {"frequency_cm-1": 234, "symmetry": "Bu (⊥ b)", "relative_intensity": 13, "raman_active": false, "kinetic_energy": "S 82%"}, {"frequency_cm-1": 236, "symmetry": "Bg", "relative_intensity": null, "raman_active": true, "kinetic_energy": "S 96%"}, {"frequency_cm-1": 237, "symmetry": "Bu (⊥ b)", "relative_intensity": 17, "raman_active": false, "kinetic_energy": "S 91%", "motion": "stretches Cr–S"}, {"frequency_cm-1": 241, "symmetry": "Ag", "relative_intensity": null, "raman_active": true, "kinetic_energy": "S 79%"}, {"frequency_cm-1": 244, "symmetry": "Au (∥ b)", "relative_intensity": 6, "raman_active": false, "kinetic_energy": "S 96%", "motion": "stretches Cr–S"}, {"frequency_cm-1": 248, "symmetry": "Bg", "relative_intensity": null, "raman_active": true, "kinetic_energy": "S 99%", "motion": "stretches Cr–S"}, {"frequency_cm-1": 252, "symmetry": "Ag", "relative_intensity": null, "raman_active": true, "kinetic_energy": "S 78%, Cr 19%"}, {"frequency_cm-1": 256, "symmetry": "Au (∥ b)", "relative_intensity": 5, "raman_active": false, "kinetic_energy": "S 97%"}, {"frequency_cm-1": 258, "symmetry": "Bg", "relative_intensity": null, "raman_active": true, "kinetic_energy": "S 95%"}, {"frequency_cm-1": 263, "symmetry": "Bu (⊥ b)", "relative_intensity": 0, "raman_active": false, "kinetic_energy": "S 85%", "motion": "stretches Cr–S"}, {"frequency_cm-1": 270, "symmetry": "Ag", "relative_intensity": null, "raman_active": true, "kinetic_energy": "S 75%, Cr 22%", "motion": "stretches Cr–S"}, {"frequency_cm-1": 282, "symmetry": "Bu (⊥ b)", "relative_intensity": 5, "raman_active": false, "kinetic_energy": "S 69%, Cr 17%"}, {"frequency_cm-1": 284, "symmetry": "Ag", "relative_intensity": null, "raman_active": true, "kinetic_energy": "S 83%"}, {"frequency_cm-1": 285, "symmetry": "Bu (⊥ b)", "relative_intensity": 41, "raman_active": false, "kinetic_energy": "S 71%, Cr 27%", "motion": "stretches Cr–S"}, {"frequency_cm-1": 294, "symmetry": "Ag", "relative_intensity": null, "raman_active": true, "kinetic_energy": "S 71%, Cr 27%", "motion": "stretches Cr–S"}, {"frequency_cm-1": 297, "symmetry": "Bu (⊥ b)", "relative_intensity": 14, "raman_active": false, "kinetic_energy": "S 52%, Cr 46%", "motion": "stretches Cr–S"}, {"frequency_cm-1": 297, "symmetry": "Bg", "relative_intensity": null, "raman_active": true, "kinetic_energy": "S 58%, Cr 41%", "motion": "stretches Cr–S"}, {"frequency_cm-1": 299, "symmetry": "Au (∥ b)", "relative_intensity": 2, "raman_active": false, "kinetic_energy": "S 58%, Cr 42%", "motion": "stretches Cr–S"}, {"frequency_cm-1": 300, "symmetry": "Ag", "relative_intensity": null, "raman_active": true, "kinetic_energy": "S 71%, Cr 26%", "motion": "stretches Cr–S"}, {"frequency_cm-1": 305, "symmetry": "Ag", "relative_intensity": null, "raman_active": true, "kinetic_energy": "S 71%, Cr 25%", "motion": "stretches Cr–S"}, {"frequency_cm-1": 306, "symmetry": "Au (∥ b)", "relative_intensity": 100, "raman_active": false, "kinetic_energy": "Cr 50%, S 50%", "motion": "stretches Cr–S"}, {"frequency_cm-1": 310, "symmetry": "Bu (⊥ b)", "relative_intensity": 6, "raman_active": false, "kinetic_energy": "S 85%"}, {"frequency_cm-1": 312, "symmetry": "Bg", "relative_intensity": null, "raman_active": true, "kinetic_energy": "S 57%, Cr 42%", "motion": "stretches Cr–S"}, {"frequency_cm-1": 315, "symmetry": "Bu (⊥ b)", "relative_intensity": 36, "raman_active": false, "kinetic_energy": "S 67%, Cr 26%", "motion": "stretches Cr–S"}, {"frequency_cm-1": 316, "symmetry": "Ag", "relative_intensity": null, "raman_active": true, "kinetic_energy": "S 67%, Cr 28%", "motion": "stretches Cr–S"}, {"frequency_cm-1": 322, "symmetry": "Ag", "relative_intensity": null, "raman_active": true, "kinetic_energy": "S 68%, Cr 20%"}, {"frequency_cm-1": 331, "symmetry": "Bu (⊥ b)", "relative_intensity": 14, "raman_active": false, "kinetic_energy": "S 64%, Cr 34%", "motion": "stretches Cr–S"}, {"frequency_cm-1": 333, "symmetry": "Au (∥ b)", "relative_intensity": 28, "raman_active": false, "kinetic_energy": "S 77%, Ga 22%", "motion": "stretches Ga–S"}, {"frequency_cm-1": 334, "symmetry": "Bg", "relative_intensity": null, "raman_active": true, "kinetic_energy": "S 78%, Ga 22%", "motion": "stretches Ga–S"}, {"frequency_cm-1": 342, "symmetry": "Bu (⊥ b)", "relative_intensity": 8, "raman_active": false, "kinetic_energy": "S 78%, Cr 16%", "motion": "stretches Cr–S and Ga–S"}, {"frequency_cm-1": 345, "symmetry": "Ag", "relative_intensity": null, "raman_active": true, "kinetic_energy": "S 62%, Cr 28%", "motion": "stretches Cr–S"}, {"frequency_cm-1": 359, "symmetry": "Ag", "relative_intensity": null, "raman_active": true, "kinetic_energy": "S 85%", "motion": "stretches Cr–S"}, {"frequency_cm-1": 368, "symmetry": "Bu (⊥ b)", "relative_intensity": 20, "raman_active": false, "kinetic_energy": "S 69%, Cr 23%", "motion": "stretches Cr–S"}, {"frequency_cm-1": 405, "symmetry": "Ag", "relative_intensity": null, "raman_active": true, "kinetic_energy": "S 75%, Ga 21%", "motion": "stretches Ga–S"}, {"frequency_cm-1": 408, "symmetry": "Bu (⊥ b)", "relative_intensity": 32, "raman_active": false, "kinetic_energy": "S 74%, Ga 22%", "motion": "stretches Ga–S"}]}, "structure": {"cell": {"a": 10.769, "b": 3.654, "c": 11.616, "beta": 115.67}, "sites": [["Bi", "2e", 0.0894, 0.25, 0.3681], ["Ga", "2e", 0.6587, 0.25, 0.9042], ["Cr", "2e", 0.244, 0.25, 0.764], ["Cr", "2e", 0.4569, 0.25, 0.3583], ["S", "2e", 0.0412, 0.25, 0.8035], ["S", "2e", 0.249, 0.25, 0.1498], ["S", "2e", 0.4499, 0.25, 0.7216], ["S", "2e", 0.6396, 0.25, 0.5684], ["S", "2e", 0.649, 0.25, 0.0928], ["S", "2e", 0.8549, 0.25, 0.3911]], "relaxed_in": "r²SCAN", "starting_structure": "a calculated one from the Open Quantum Materials Database"}, "ground_state": {"method": "r²SCAN", "program": "dft", "energy_above_hull_meV_per_atom": 4, "magnetic_order": "antiferromagnetic"}, "notes_on_the_results": {"notes": ["HSE06 gave no electronic permittivity. The response to a field didn't converge with the k-points of our usual mesh, and no finer one was run. So PBEsol stood in for HSE06, with a U of 2.8 eV on Cr. In our tests PBEsol+U's value was 8 to 34% above HSE06's in seven magnets, and 81% in one with a narrow gap, so it doesn't compare well with another crystal's in HSE06.", "The Born charges, as means over directions and each element's atoms, are 4.11 for Bi, 2.75 for Ga, 2.34 for Cr and −1.92 for S. A line's dipole needn't follow from the mean Born charges, since their principal values run from 2.69 to 4.95 for Bi, from 1.44 to 4.08 for Ga, from 1.03 to 3.20 for Cr and from −3.00 to −0.56 for S.", "The remaining notes are on the crystal's structure and ground state.", "The ground state's band edges weren't searched for again with spin–orbit coupling, so its gap with that may be too wide.", "Without a U, the gap in r²SCAN of a compound with moments on an open d shell can be several times too narrow."]}, "run_times": {"this_property": ["r²SCAN finite-difference Γ-point phonons with their ground state (40 atoms, 20 k-points, spin-polarised): 26 min on 16 vCPUs (AMD EPYC).", "r²SCAN single point with Berry-phase polarisation, 41 runs (40 atoms, 48 k-points, spin-polarised): 35 s to 4.0 min each on 16 vCPUs, summing to 71 min.", "HSE06 single point (40 atoms, 8 k-points, spin-polarised): 3.6 min on 16 vCPUs (Intel Xeon).", "HSE06 DFPT permittivity and Born charges with their ground state (40 atoms, 8 k-points, spin-polarised): 1.9 h on 32 vCPUs (Intel Xeon).", "PBEsol+U single point, 2 runs (40 atoms, spin-polarised): 14 s (54 k-points) and 18 s (21 k-points) on 16 vCPUs (AMD EPYC).", "PBEsol+U single point with band energies, 3 runs (40 atoms, 54 k-points, spin-polarised): from 23 s (bands at 15 k-points) to 53 s (bands at 47 k-points) on 16 vCPUs (AMD EPYC), summing to 2.0 min.", "PBEsol+U DFPT permittivity and Born charges with their ground state (40 atoms, 30 k-points, further k-points of its own for the field's response, spin-polarised): 3.1 min on 16 vCPUs (AMD EPYC).", "Together these used 88 vCPU-hours."]}}